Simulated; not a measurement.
{"formula": "Ga3AlP4", "space_group": "P-43m", "property": "spin–orbit splittings at the band edges", "method": {"name": "r²SCAN with spin–orbit coupling", "program": "dft", "known_error": "In our tests on 11 semiconductors with no atom heavier than tellurium, r²SCAN's split-off energies were typically 5% under the measured ones (in Carrier and Wei, arXiv:cond-mat/0403409), while its gaps are usually too narrow, and its spin splittings have had only one test against measurement (Sakano et al., arXiv:1205.3005)."}, "notes": ["The bands, and so the gap, were made self-consistent with spin–orbit coupling, with no atom moved.", "Coordinates of k are in the reciprocal axes of the conventional cell.", "The remaining notes are on the crystal's structure and ground state.", "The gap in r²SCAN is typically 20 to 30% too narrow, by our tests."], "values": {"r²SCAN_gap_without_the_coupling_eV": 1.88, "r²SCAN_gap_with_the_coupling_eV": 1.86, "valence_top_at": "Γ", "conduction_bottom_at": "near k = (0.12, 0, 0)", "valence_split_off_energy_eV": 0.076, "valence_spin_splitting_meV": 0, "conduction_spin_splitting_meV": 0}, "structure": {"cell": {"a": 5.46}, "sites": [["Ga", "3c", 0, 0.5, 0.5], ["Al", "1a", 0, 0, 0], ["P", "4e", 0.25, 0.25, 0.25]], "relaxed_in": "r²SCAN", "starting_structure": "an ordered model of a disordered alloy, made by putting other elements into a structure from the Materials Project or the Crystallography Open Database and relaxing it with the learned potential PET-OMat"}, "ground_state": {"method": "r²SCAN", "program": "dft", "energy_above_hull_meV_per_atom": 3, "magnetic_order": "none"}, "notes_on_the_results": {"notes": ["Without the coupling, the valence edge at Γ is a threefold level. With it, the edge there is fourfold, counting spins, and a twofold level lies 76 meV lower, which is the split-off energy.", "Without the coupling, the conduction edge isn't a threefold level that lies clear of the other bands, so it gets no split-off energy.", "Spins at the valence edge: the band's two branches lie within 1 meV of each other. At Γ the level is fourfold, or nearly, so no one linear coefficient describes it.", "Spins at the conduction edge: the band's two branches lie within 1 meV of each other. The edge lies 0.144 Å⁻¹ from Γ, where time reversal makes them meet, and 56 meV lower than the band there. That is more than the splitting, so the edge has been moved by something else, and no linear coefficient describes it."]}, "run_times": {"this_property": ["r²SCAN+SOC single point with band energies (8 atoms, 54 k-points, with a search for the band edges over many further k-points): 10 s on 16 vCPUs (AMD EPYC)."]}}